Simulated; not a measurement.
{"series": "WOCl4* + H* → WOCl3* + HCl* on tetragonal WSi₂(112)", "what_changes": "the layer that covers the face", "about": "These values are gathered from the members' own records, and the series may have further members that aren't given here. A pair of members is compared in the methods that have both. The methods disagree on it if two put it in opposite orders, each by more than any stated margin, and it's otherwise too close to tell if one is within that margin. Signs are counted likewise. A percentage is null where the mean size is within the margin. Agreement between methods doesn't show that they're right.", "quantities": [{"quantity": "the top above the reactants, in eV", "methods_and_checks": ["Plane-wave PAW DFT. rev-vdW-DF2 made the structures and vibrations, from starts that learned potentials proposed, and r²SCAN+rVV10, optB88-vdW and RPBE are single points on those structures. optB88-vdW is close kin to rev-vdW-DF2, so their agreement shows little. RPBE has no dispersion, so it binds large fragments too weakly, to the slab and to each other. A star marks what is adsorbed. Energies are electronic, with no zero-point energy unless they say so. PET-MAD ran with D3 dispersion. A covered cell keeps its whole layer, and no barrier to getting through that is counted. Against 15 barriers of small molecules on Ru, Rh, Ir and NiAl, derived from measurements (three are those of functionals that match molecular beams, one of them RPBE), the mean absolute error was 0.41 eV (46% of the mean size) in rev-vdW-DF2, 0.50 (55%) in r²SCAN+rVV10, 0.35 (39%) in optB88-vdW and 0.16 (18%) in RPBE. On average rev-vdW-DF2 put the 7 from the gas 0.56 eV (77%) too low, the 5 splittings on the surface 0.29 eV (31%) too low and the 3 recombinations 0.28 eV (22%) too high. In rev-vdW-DF2, 29 differences between them of over 0.2 eV (0.87 on average) were 58% off, and 86% had the right sign. So rev-vdW-DF2 missed our pass mark (0.2 eV and 25%, with differences under 50% off and 85% right in sign). RPBE met it. Trends between faces are barely tested. No measured case had a halogen, a precursor or a large ligand, or was on Mo or a silicide. That check is of clean faces. Among spectators only two values were checked, water's binding among O on Ru and CO's barrier to burning among O on Rh (with 0.44 of a layer, against the measured 0.5), and the mean absolute error was 0.18 eV (20% of the mean size) in rev-vdW-DF2, 0.33 (37%) in r²SCAN+rVV10, 0.18 (21%) in optB88-vdW and 0.27 (30%) in RPBE. These are too few for a pass."], "members": [{"member": "none", "r²SCAN+rVV10": 2.13, "optB88-vdW": 2.01, "RPBE": 1.99}, {"member": "H*, 9 in the cell, or 7.2 a nm²", "note": "Its own record lists doubts. ", "rev-vdW-DF2": 2.03, "r²SCAN+rVV10": 2.21, "optB88-vdW": 2.14, "RPBE": 2.08}]}]}